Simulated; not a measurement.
{"formula": "Zr3Al2", "space_group": "P4_2/mnm", "property": "surface energy and work function", "of": {"face": "(1 0 0)", "terminations": ["2 Zr, with 2 Al at 0.93 Å beneath it as cut", "2 Al, with Zr at 0.29 Å beneath it as cut"]}, "method": {"name": "r²SCAN on a slab", "program": "dft", "known_error": "In our r²SCAN tests, work functions were 0.2 eV too low on average and up to 0.7 (37 faces of 16 crystals), and five elements' mean surface energies within 21% of measurement; compounds' are untested."}, "notes": ["The surface stress is rough: in our test on one face of a metal, it went from 0.8 to 1.9 N/m with the mesh and the thickness.", "The cut breaks 22.5 Zr–Al (2.92 to 3.06 Å), 20.6 Zr–Zr (3.27 to 3.70 Å) and 3.7 Al–Al (2.62 Å) bonds per nm², for the two new faces together.", "The slab's two sides differ, so its energy and stress are their means, and any pair of numbers is in the order of the terminations.", "The slab is bare and stoichiometric. A learned potential (PET-OMat) chose its cut and starting positions, from which r²SCAN relaxed it, with its middle held. A reconstruction may have been missed, and no other thickness was tried."], "caution": "The crystal's structure or ground state is in some doubt; see the notes after the results.", "structure": {"cell": {"a": 7.66, "c": 6.977}, "sites": [["Zr", "4d", 0, 0.5, 0.25], ["Zr", "4f", 0.1582, 0.1582, 0], ["Zr", "4g", 0.3025, 0.6975, 0], ["Al", "8j", 0.3792, 0.3792, 0.2151]], "relaxed_in": "r²SCAN", "starting_structure": "a calculated one from the Materials Project", "slab": {"atoms": 40, "thickness_A": 15.3, "surface_cell": {"a": 6.98, "b": 7.66, "gamma": 90.0}}}, "values": {"mean_surface_energy_J_per_m2": 1.87, "work_function_eV": [3.5, 4.14], "mean_tensile_surface_stress_averaged_over_directions_N_per_m": 1.6, "outer_atoms_move_out_from_slab_middle_A": [{"Zr": -0.29}, {"Al": 0.03}]}, "ground_state": {"method": "r²SCAN", "program": "dft", "energy_above_hull_meV_per_atom": 37, "magnetic_order": "none"}, "notes_on_the_results": {"notes": ["Another cut of this face gives 1.88 J/m².", "The remaining notes are on the crystal's structure and ground state.", "Learned potentials relaxed some other structures of this formula and put them higher, and DFT didn't calculate them, so one may still be lower."]}, "run_times": {"this_property": ["The learned potential PET-OMat, first guess at the structure, which DFT may not use (20 atoms): 8 s on 4 vCPUs (Intel Xeon).", "The learned potential PET-OMat, screening and relaxations of candidate slabs, 3 runs (at most 112 atoms): from 69 s (1 face) to 3.0 min (14 faces) on 16 vCPUs (Intel Xeon), summing to 5.4 min.", "r²SCAN relaxation in a fixed cell, 5 runs (cell with vacuum): from 49 s (40 atoms, 25 k-points, 6 steps) to 2.3 min (80 atoms, 18 k-points, 6 steps) on 16 vCPUs (AMD EPYC), summing to 7.0 min.", "r²SCAN single point, 9 runs: from 21 s (20 atoms, 640 k-points) to 1.9 min (80 atoms, 32 k-points, cell with vacuum) on 16 vCPUs (AMD EPYC), summing to 9.0 min.", "Together these used 5.7 vCPU-hours.", "These runs were for 5 cuts of its faces together."]}}